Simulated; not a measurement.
{"formula": "Ag2ZnIn2S5", "space_group": "Cm", "property": "point defect", "of": {"defect": "V on Zn's site"}, "method": {"name": "r²SCAN supercell at one k-point, searched from several starting structures in PBEsol, corrected for its size, and set against HSE06's band edges", "program": "VASP 6.6.1, with our DFT code for the band edges and the permittivity, and pydefect 0.10.1 for the correction", "known_error": "Twenty-nine levels of Ti to Cu, nearly all in tetrahedral semiconductors, were 0.2 eV from measured ones on average, but both in gaps of over 3.5 eV were 0.8 too high; formation energies were 0.5 eV off for Schottky and Frenkel pairs, nearly all in halides, and a like calculation of neutral oxygen vacancies was 0.8 eV off."}, "notes": ["Charges from +3 to −3 were calculated, in a supercell of 50 atoms whose images lie 9.9 Å apart. There, at one mean-value k-point, away from Γ, VASP relaxed 40 defect structures with PBEsol, and then, with r²SCAN, the best at each charge that the defect held. A relaxation stops, often at its first step in the second functional, once it is predicted to gain under 4 meV more in the first or 8 meV in the second, and that gain is counted. One that runs out of steps may have up to 50 meV left. The size correction (after Kumagai and Oba) uses a static permittivity of 9.2 to 10.2 by axis.", "The remaining notes are on the crystal's structure and ground state.", "r²SCAN puts Cu's and Ag's filled d levels too high, so such a compound's gap is typically 0.6 to 1.1 eV too narrow, and can close."], "caution": "Some of these results are doubtful; see the notes after them.", "structure": {"cell": {"a": 20.972, "b": 3.984, "c": 5.849, "beta": 106.12}, "sites": [["Ag", "2a", 0, 0, 0], ["Ag", "2a", 0.2118, 0, 0.206], ["Zn", "2a", 0.4117, 0, 0.4127], ["In", "2a", 0.6032, 0, 0.6118], ["In", "2a", 0.8092, 0, 0.8003], ["S", "2a", 0.1066, 0, 0.8678], ["S", "2a", 0.3167, 0, 0.067], ["S", "2a", 0.5033, 0, 0.2746], ["S", "2a", 0.7061, 0, 0.4747], ["S", "2a", 0.903, 0, 0.6209]], "relaxed_in": "r²SCAN", "starting_structure": "a calculated one, made by putting other elements into a structure from the Materials Project or the Crystallography Open Database and relaxing it with the learned potential PET-OMat"}, "values": {"host_band_gap_eV": 1.24, "stable_charges": [1, 0], "further_charges_may_be_stable": true, "transition_levels": [{"charges": "+1/0", "above_valence_band_eV": 1.11, "below_conduction_band_eV": 0.13}], "formation_energy_with_fermi_level_at_valence_band_top_eV": {"+2": 0.69, "+1": 0.09, "0": 1.2}, "formation_energy_with_fermi_level_in_mid_gap_eV": 0.71, "growth_for_these_energies": {"favours_the_defect": "most", "chemical_potentials_from_elements_at_0_K_eV": {"V": -2.12, "Zn": -1.28}, "in_equilibrium_with": ["the phases into which the crystal would decompose, in its place", "elemental Ag", "solid ZnS from the Materials Project", "solid AgInS₂ from the Materials Project", "solid V₃S₄ from the Materials Project", "solid AgIn₅S₈ from the Materials Project"]}, "unpaired_electrons": {"+1": 2, "0": 3}}, "ground_state": {"method": "r²SCAN", "program": "our DFT code", "energy_above_hull_meV_per_atom": 21, "magnetic_order": "none"}, "notes_on_the_results": {"notes": ["Aligned by the mean electrostatic potential, HSE06's valence-band top lies 0.47 eV below r²SCAN's, and its conduction-band bottom 0.18 eV above r²SCAN's, whose gap is 0.60 eV with the supercell's settings. Unless it is said below, a deep level stays put while those edges move, so its depth changes by that edge's shift.", "At a charge of +1, with two unpaired electrons and 88% of the atoms' spin on one V, it has 4 S at 2.26 to 2.36 Å, where Zn had 4 S at 2.28 to 2.41 Å. At a charge of 0, with three unpaired electrons and 91% of the atoms' spin on one V, it has 4 S at 2.37 to 2.44 Å, where Zn had 4 S at 2.28 to 2.41 Å.", "These energies put the crystal 21 meV per atom above its competing phases of other formulas, which is within the functional's error, so it is taken as level with them, which narrows the chemical potentials' range or fixes them.", "Where V has a partly filled d or f shell, its levels are less sure, since r²SCAN misplaces such a shell. At a charge of +3 a state with two unpaired electrons lay lowest in PBEsol, but had some of its charge in a band. So the one that was kept, with no unpaired electrons, may be an excited state, and that charge more stable than it seems.", "With the Fermi level at the valence-band top, the formation energy is 1.31 eV at a charge of +3, 4.21 eV at −1, 5.20 eV at −2 and 7.92 eV at −3. By these runs those charges are never stable, and in a larger cell the defect may not keep them.", "At a charge of +2, where it isn't stable, the last carriers may be the band's own, which only so small a cell holds near the defect. Only the nearest neighbours are listed, so longer bonds may be left out."]}, "run_times": {"this_property": ["Our DFT code, r²SCAN single point (10 atoms, 40 k-points): 11 s on 4 vCPUs (Intel Xeon Platinum 8259CL).", "Our DFT code, HSE06 single point (10 atoms, 100 k-points): 4.2 min on 16 vCPUs (AMD EPYC).", "Our DFT code, r²SCAN single point with band energies (10 atoms, 100 k-points, bands at 4 k-points): 17 s on 4 vCPUs (AMD EPYC).", "Our DFT code, r²SCAN DFPT Γ-point phonons, permittivity and Born charges with their ground state (10 atoms, 160 k-points, further k-points of its own for the field's response): 12 min on 4 vCPUs (Intel Xeon Platinum 8124M).", "pydefect, finite-size charge corrections, 47 runs: 2 to 4 s each on 4 vCPUs, summing to 1.9 min.", "Its runs, timed or not, include those on the perfect crystal, and any on an element, but not those behind its hull of competing phases."]}}